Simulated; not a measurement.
{"formula": "NiRh4Pd", "space_group": "P4/mmm", "property": "magnetic moments under pressure", "method": {"name": "r²SCAN, from cells of slightly less and more volume with the shape and atoms relaxed, at 0 K", "program": "dft", "known_error": "In our tests of r²SCAN on three strongly magnetic metals, the net moment's fall with pressure was within 12% of the measured one in two of them, but three times too small in YFe₂, and in 29 crystals whose d ln m/d ln V was 1 or more, another meta-GGA found no magnetic order in half, and typically differed by a factor of two in the rest."}, "notes": ["The remaining notes are on the crystal's structure and ground state.", "r²SCAN can give a metal moments that are too large, or that the real one lacks, and can choose the wrong order."], "caution": "The crystal's structure or ground state is in some doubt; see the notes after the results.", "structure": {"cell": {"a": 2.684, "c": 11.266}, "sites": [["Ni", "1a", 0, 0, 0], ["Rh", "2g", 0, 0, 0.3225], ["Rh", "2h", 0.5, 0.5, 0.1572], ["Pd", "1d", 0.5, 0.5, 0.5]], "relaxed_in": "r²SCAN", "starting_structure": "a calculated one from the Alexandria database"}, "values": {"log_moment_slope_with_log_volume": 7.01, "hydrostatic_bulk_modulus_GPa": 220}, "ground_state": {"method": "r²SCAN", "program": "dft", "energy_above_hull_meV_per_atom": 71, "magnetic_order": "ferromagnetic", "kind_of_order_is_decided_in_this_method": false}, "notes_on_the_results": {"notes": ["With 2% less and more volume (steps of 0.02 in ln V), and the shape and atoms relaxed, in the same magnetic order, the pressure changes by +4.71 and −4.10 GPa, which is a bulk modulus of 220 GPa. Each 1% of volume changes a by 0.29% and c by 0.42%.", "The integral of the spin density's size, which is 0.64 μB per atom, changes by −12.90% when squeezed and by +15.13% when stretched, so d ln m/d ln V is 7.01. The net moment changes by −0.444 and +0.521 μB per formula unit.", "The remaining notes are on the crystal's structure and ground state.", "The magnetic order is undecided, since the lowest states are too close to rank with confidence."]}, "run_times": {"this_property": ["r²SCAN relaxation in a fixed cell, 5 runs (6 atoms, 972 k-points, spin-polarised, 3 steps): 23 to 36 s each on 16 vCPUs (Intel Xeon), summing to 2.5 min."]}}